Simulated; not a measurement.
{"formula": "Sr2CaLaPt", "space_group": "P4/mmm", "property": "orbital make-up of the electronic states", "method": {"name": "r²SCAN, with Löwdin's projections of the states", "program": "our DFT code", "known_error": "In our tests on 61 crystals, our DFT code and VASP agreed within 0.05 eV on a centre and 1 point on a share nine times in ten, but another choice of orbitals often changes a share by 10 to 60% of itself, and typically moves a centre by 0.1 eV, or by 0.3 for an early metal's d and 0.7 for a metal's p."}, "notes": ["Our DFT code projects the states on free atoms' orbitals, made orthogonal by Löwdin's method, and our own script averages over energy, so counts and shares are approximate.", "A shell's centre is the mean energy of the middle 80% of its filled states, over all its element's atoms, and its marks are the means around their 10% and 90% points. Its count includes its share of the bonds, so a formally empty shell has one too.", "Energies are from the Fermi level, and states are counted down to −12 eV, or −17 for La 5d. A shell may have gaps between its marks, so its centre is a mean and needn't be a level. Weight in a distant band can pull a mark far out, and the centre too.", "Densities of states are of both spins, and are converged to about 5%, except beside narrow peaks and in dips. Those at the Fermi level are averaged over about 0.1 eV, so beside a steep edge they take in its tail.", "The rest of the states lies in shells that aren't named, such as most elements' outer s, or in no orbital, as between the atoms. Most metals' empty p shells aren't projected on, so their neighbours' counts and shares take in part of that weight.", "The empty d shells of Sr and Ca are projected on for the shares, and not for the counts.", "The d shells of Sr, Ca and La are wide enough to take in part of the neighbours' states, so their weight in the filled states and at the Fermi level can be too high.", "The f shell of La is empty in the free atom, so its count is mixed in from other states, and its weight in the filled states and at the Fermi level depends much on the projection.", "These states are calculated without spin–orbit coupling, which would split Pt 5d."], "values": {"filled_shells": {"La 5d": {"electrons_per_atom": 2.4, "centre_eV": -1.64, "lower_mark_eV": -4.2, "upper_mark_eV": -0.2}, "La 4f": {"electrons_per_atom": 0.2, "centre_eV": -2.65, "lower_mark_eV": -3.8, "upper_mark_eV": -0.2}, "Pt 5d": {"electrons_per_atom": 9.2, "centre_eV": -3.59, "lower_mark_eV": -4.0, "upper_mark_eV": -3.1}}, "states_at_the_fermi_level_per_eV_per_atom": 0.7, "mean_states_per_eV_per_atom_in_ranges_from_the_fermi_level": {"−1.5 to 0 eV": 0.67, "−0.3 to 0 eV": 0.66, "0 to 0.3 eV": 1.22, "0 to 1.5 eV": 1.58}, "shares_at_the_fermi_level_percent": {"La 5d": 36, "Sr 4d": 26, "Ca 3d": 15, "La 4f": 2, "Pt 5d": 2, "the rest": 18}, "states_at_the_fermi_level_per_eV_per_atom_of_its_element": {"Sr 4d": 0.45, "Ca 3d": 0.53, "La 5d": 1.27, "La 4f": 0.086, "Pt 5d": 0.066}}, "structure": {"cell": {"a": 6.108, "c": 5.612}, "sites": [["Sr", "2e", 0, 0.5, 0.5], ["Ca", "1a", 0, 0, 0], ["La", "1c", 0.5, 0.5, 0], ["Pt", "1d", 0.5, 0.5, 0.5]], "relaxed_in": "r²SCAN", "starting_structure": "a calculated one from the Alexandria database"}, "ground_state": {"method": "r²SCAN", "program": "our DFT code", "energy_above_hull_meV_per_atom": 92, "magnetic_order": "none"}, "notes_on_the_results": {"notes": ["Within 1.5 eV of the Fermi level the density of states, per eV and atom and averaged over about 0.1 eV, is highest (2.79) at the upper end of that range. Within 1.5 eV of the Fermi level it is lowest (0.17) at the lower end of that range."]}, "run_times": {"this_property": ["Our DFT code, r²SCAN single point with density of states, 2 runs (5 atoms, 252 k-points, 1,452-point k-mesh for the density of states): 86 to 87 s each on 4 vCPUs (Intel Xeon).", "Of these, the runs added for the analysis of the shells (methods run: r²SCAN) used 5.8 vCPU-minutes.", "Of these, the runs added for the analysis of the Fermi level (methods run: r²SCAN) used 5.7 vCPU-minutes.", "A calculation may also rest on runs that weren't added for it."]}}